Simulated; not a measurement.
{"formula": "SiC", "space_group": "F-43m", "property": "sound speeds, the Debye temperature, and rough estimates of the thermal conductivity", "method": {"name": "Christoffel's equation for sound, starting from the crystal as relaxed in r²SCAN", "program": "VASP 6.6.1", "run_in": "r²SCAN", "by_quantity": ["Debye temperature, longitudinal speed of sound, transverse speed of sound: r²SCAN, from the elastic constants"], "in_general": "The elastic constants, from strained cells in the ground state's own method, give the speeds and the Debye temperature. Cahill's model gives the conductivity of a glass, and Slack's formula a rough one for the crystal, with no scattering calculated and the anharmonicity guessed from Poisson's ratio. In our test on 51 measured crystals, with r²SCAN's elastic constants, Slack's was typically off by a factor of 2.6, either way. The ground state's own program gives the stresses. Our own scripts fit the elastic constants to them, and apply the published formulas."}, "structure": {"cell": {"a": 4.355}, "sites": [["Si", "4a", 0, 0, 0], ["C", "4c", 0.25, 0.25, 0.25]], "relaxed_in": "r²SCAN", "starting_structure": "a measured one from the Crystallography Open Database"}, "values": {"longitudinal_sound_speed_of_a_polycrystal_in_km/s": 12.45, "shear_sound_speed_of_a_polycrystal_in_km/s": 7.96, "Debye_mean_of_the_sound_speeds_in_km/s": 8.67, "highest_sound_speed_in_any_direction_in_km/s": 13.38, "lowest_sound_speed_in_any_direction_in_km/s": 6.6, "acoustic_impedance_of_a_polycrystal_in_MRayl": 40.1, "Debye_temperature_from_the_elastic_constants_in_K": 1185, "least_lattice_thermal_conductivity_at_300_K_by_Cahill's_model_in_W/(m_K)": 1.72, "lattice_thermal_conductivity_at_300_K_by_Slack's_formula_in_W/(m_K)": 404.5}, "notes_on_the_results": {"notes": ["Sound, from the elastic constants by VASP's r²SCAN: in a polycrystal 12.45 km/s lengthwise and 7.96 in shear, from a bulk modulus of 227 GPa, a shear modulus of 204 GPa and a density of 3.22 g/cm³. Its acoustic impedance is 40.1 MRayl.", "The three waves' speeds in km/s are 11.34, 9.02 and 9.02 along a. Over all directions they range from 6.60 to 13.38.", "Debye temperature: 1185 K, from a mean speed of 8.67 km/s, which is over the single crystal's directions and weights the slowest waves most.", "Cahill's model gives 1.72 W/(m K) at 300 K for the conductivity that its lattice would have as a glass, which is roughly the least that it could have.", "Slack's formula gives 400 W/(m K) at 300 K, for 2 atoms in the primitive cell and a Grüneisen parameter of 1.13, which is only guessed from Poisson's ratio, 0.15. No scattering of phonons was calculated."]}, "run_times": {"this_calculation": ["The learned potential PET-OMat, finite-difference Hessian to precondition DFT's relaxation, 2 runs (2 atoms): 8 to 9 s each on 4 vCPUs (AMD EPYC).", "VASP, r²SCAN relaxation in a fixed cell for the elastic constants, 2 runs (2 atoms, 10×10×10 k-mesh, 2 steps): 29 to 31 s each on 4 vCPUs (AMD EPYC).", "Together these used 5.1 vCPU-minutes."]}}